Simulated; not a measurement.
{"formula": "ScPt3Si2", "space_group": "C2/m", "property": "orbital make-up of the electronic states", "method": {"name": "r²SCAN, with Löwdin's projections of the states", "program": "our DFT code", "known_error": "In our tests on 61 crystals, our DFT code and VASP agreed within 0.05 eV on a centre and 1 point on a share nine times in ten, but another choice of orbitals often changes a share by 10 to 60% of itself, and typically moves a centre by 0.1 eV, or by 0.3 for an early metal's d and 0.7 for a metal's p."}, "notes": ["Our DFT code projects the states on free atoms' orbitals, made orthogonal by Löwdin's method, and our own script averages over energy, so counts and shares are approximate.", "A shell's centre is the mean energy of the middle 80% of its filled states, over all its element's atoms, and its marks are the means around their 10% and 90% points. Its count includes its share of the bonds, so a formally empty shell has one too.", "Energies are from the Fermi level, and states are counted down to −12 eV, or −17 for Sc 3d and Si 3p. A shell may have gaps between its marks, so its centre is a mean and needn't be a level. Weight in a distant band can pull a mark far out, and the centre too.", "Densities of states are of both spins, and are converged to about 5%, except beside narrow peaks and in dips. Those at the Fermi level are averaged over about 0.1 eV, so beside a steep edge they take in its tail.", "The rest of the states lies in shells that aren't named, such as most elements' outer s, or in no orbital, as between the atoms. Most metals' empty p shells aren't projected on, so their neighbours' counts and shares take in part of that weight.", "The d shell of Sc is wide enough to take in part of the neighbours' states, so its weight in the filled states and at the Fermi level can be too high.", "These states are calculated without spin–orbit coupling, which would split Pt 5d."], "structure": {"cell": {"a": 16.068, "b": 3.864, "c": 9.732, "beta": 107.45}, "sites": [["Sc", "2a", 0, 0, 0], ["Sc", "4i", 0.151, 0, 0.6867], ["Pt", "2d", 0, 0.5, 0.5], ["Pt", "4i", 0.0355, 0, 0.322], ["Pt", "4i", 0.225, 0, 0.3841], ["Pt", "4i", 0.3226, 0, 0.0474], ["Pt", "4i", 0.3888, 0, 0.816], ["Si", "4i", 0.1978, 0, 0.1306], ["Si", "4i", 0.3621, 0, 0.5513], ["Si", "4i", 0.4568, 0, 0.2198]], "relaxed_in": "r²SCAN", "starting_structure": "a calculated one from the Alexandria database"}, "values": {"filled_shells": {"Sc 3d": {"electrons_per_atom": 1.8, "centre_eV": -2.59, "lower_mark_eV": -6.8, "upper_mark_eV": -0.3}, "Pt 5d": {"electrons_per_atom": 9.0, "centre_eV": -4.42, "lower_mark_eV": -6.8, "upper_mark_eV": -2.2}, "Si 3p": {"electrons_per_atom": 3.0, "centre_eV": -4.72, "lower_mark_eV": -7.7, "upper_mark_eV": -1.0}}, "states_at_the_fermi_level_per_eV_per_atom": 0.41, "mean_states_per_eV_per_atom_in_ranges_from_the_fermi_level": {"−1.5 to 0 eV": 0.38, "−0.3 to 0 eV": 0.39, "0 to 0.3 eV": 0.39, "0 to 1.5 eV": 0.4}, "shares_at_the_fermi_level_percent": {"Pt 5d": 35, "Si 3p": 27, "Sc 3d": 25, "the rest": 12}, "states_at_the_fermi_level_per_eV_per_atom_of_its_element": {"Sc 3d": 0.62, "Pt 5d": 0.29, "Si 3p": 0.33}}, "ground_state": {"method": "r²SCAN", "program": "our DFT code", "energy_above_hull_meV_per_atom": 52, "magnetic_order": "none"}, "notes_on_the_results": {"notes": ["Within 1.5 eV of the Fermi level the density of states, per eV and atom and averaged over about 0.1 eV, is highest (0.57) at +1.20 eV. Within 1.5 eV of the Fermi level it is lowest (0.21) at +0.55 eV."]}, "run_times": {"this_property": ["Our DFT code, r²SCAN single point with density of states (18 atoms, 400 k-points, 2,268-point k-mesh for the density of states): 2.2 min on 16 vCPUs (AMD EPYC)."]}}